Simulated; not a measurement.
{"material": "HfO2 with Ba on 3.12% of the cation sites and compensating vacancies on 1.56% of the O sites, as a (111) film at -2% biaxial strain", "wanted": "its permittivity, stiffness and piezoelectric constants", "series": ["Fluorite oxides with 1 Ba on cation sites and 1 anion vacancy, in a cell of 32 formula units, as a (111) film at -2% strain: the host changes", "HfO2 with 1 X on cation sites and 1 anion vacancy, in a cell of 32 formula units, as a (111) film at -2% strain: the element X changes", "HfO2 with 1 Ba on cation sites and 1 anion vacancy, in a cell of 32 formula units, as a (111) film: the strain changes", "HfO2 with n Ba on cation sites and n anion vacancies, in a cell of 32 formula units, as a (111) film at -2% strain: the number n changes"], "method": "Plane-wave PAW DFT in our DFT code, at 0 K, in a neutral periodic cell of 32 formula units, Hf31BaO63, with a smooth cutoff centred at 570 eV (510 in HSE06). Structures were searched with the learned potential PET-MAD, and relaxed on the forces of r²SCAN+rVV10. The cations are in one fixed quasi-random arrangement. Vacancies and guest anions are on the lowest sites that a search of each stress-free phase found. The search for the tetragonal phase leans against forms in which Hf and Zr lose their eighth bond, so such a form can lie lower. The film is a bulk cell with no surfaces, whose plane is held at this strain from the same composition's stress-free polar phase (positive is tensile). It can stretch and shear out of that plane. The other phases are clamped to that plane, each in the lowest of the orientations that fit it best. One that wasn't found may last in an orientation that fits less well. Values in r²SCAN, PBEsol and LDA are each relaxed again in that functional, on its own lattice. Gaps are between the last filled and the first empty level on four k-points that include Γ, after a search for lower electronic states, and HSE06's are on the r²SCAN+rVV10 structures. Optical permittivities and Born charges are by perturbation theory, on k-points that our DFT code refines. The ions' harmonic response, the stiffness and the Berry phases are by finite differences on the k-point (¼, ¼, ¼).", "definitions": "Permittivities are relative and at fixed strain, stiffnesses are at fixed field, and piezoelectric constants are the proper ones. All are those of one domain, with no part from moving walls, hopping defects or a change of phase. Axes 1, 2 and 3 are x, y and z, which lie along or near each cell's a, b and c. In the polar phase a is the long axis, and c points along the polarisation as counted from the fluorite structure. The tetragonal phase has a cell like the fluorite's, and its fourfold axis is that of its largest shift, which is usually a. d33f is along the normal of the film, with the plane across it clamped. A mean is a third of the trace. Stiffnesses are the slopes of the stress in the strained state, and C13 is that of σ3. The effective polar frequency is that at which one vibration with all the Born charges' strength would give the ions' part of the permittivity. The shifts are means along axis 3, for a field or a strain along it, and linearity is tested only there. Coordinations are Hoppe's effective ones.", "known_errors": ["Mean errors of r²SCAN+rVV10 against measurements at room temperature, with marks that were set beforehand: monoclinic and polar fluorites' static permittivity, 17% on 4 values (mark 25%); bulk yttria-stabilised zirconia's static permittivity, 21% on 4 values (mark 20%) and 44% on 1 change with doping, which misses; doped tetragonal and cubic films' static permittivity, 41% on 6 values (mark 25%), which misses; yttria-stabilised zirconia's optical permittivity, 9% on 1 value (mark 10%).", "For HfO2 and its alloys alone, the sizes were off by these amounts: static permittivity −31 to +145% (8 values).", "For ZrO2 and its alloys alone, the sizes were off by these amounts: static permittivity −11 to +27% (6 values); optical permittivity +9% (1 value).", "Laboratories differ by up to about half on these permittivities. Stiffnesses, piezoelectric constants, strained films and uncompensated vacancies weren't checked against measurements.", "Against denser k-meshes, in one or two doped cells, the semilocal permittivities, stiffnesses and e33 moved by 0.2% at most, and the shears' e by under 2%, but the one k-point splits tetragonal HfO2's two equal principal values by up to 6%.", "In 16 polar cells VASP, along our DFT code's patterns of shifts, differed on average by 2.9% in the ions' part of ε33, 3.7% in e33 and 0.6% in C33.", "In 3 doped hafnias, the standard deviation between two or three quasi-random arrangements was 0 to 2% in the monoclinic phase's mean static permittivity, 1 to 5% in the polar one's, 18 to 39% in the tetragonal one's and 7 to 43% in e33.", "In 5 doped zirconias, the standard deviation between two or three quasi-random arrangements was 0 to 1% in the monoclinic phase's mean static permittivity, 1 to 10% in the polar one's, 2 to 7% in the tetragonal one's and 3 to 32% in e33."], "doubts": ["Some of these results are doubtful; see the notes after them."], "phases": {"polar orthorhombic (Pca2₁)": {"mean_static_permittivity": {"r²SCAN+rVV10": 20.3, "r²SCAN": 20.9, "PBEsol": 21.6, "LDA": 20.6}, "static_permittivity_normal_to_the_film": {"r²SCAN+rVV10": 21.8, "r²SCAN": 22.6, "PBEsol": 23.2, "LDA": 21.9}, "static_permittivity_11_22_33": {"r²SCAN+rVV10": [18.2, 20.8, 21.9], "r²SCAN": [18.7, 21.6, 22.3], "PBEsol": [19.4, 22.5, 22.8], "LDA": [18.4, 21.4, 21.9]}, "mean_optical_permittivity": {"r²SCAN+rVV10": 4.73, "r²SCAN": 4.7, "PBEsol": 5.14, "LDA": 5.17}, "e33_C_per_m2": {"r²SCAN+rVV10": -1.92, "r²SCAN": -1.66, "PBEsol": -1.84, "LDA": -2.16}, "e31_C_per_m2": {"r²SCAN+rVV10": -1.27, "r²SCAN": -1.43, "PBEsol": -1.26, "LDA": -1.1}, "e32_C_per_m2": {"r²SCAN+rVV10": -1.78, "r²SCAN": -1.74, "PBEsol": -1.74, "LDA": -1.77}, "e15_C_per_m2": {"r²SCAN+rVV10": -0.15, "r²SCAN": -0.2, "PBEsol": -0.15, "LDA": -0.09}, "e24_C_per_m2": {"r²SCAN+rVV10": 0.61, "r²SCAN": 0.61, "PBEsol": 0.65, "LDA": 0.66}, "d33f_pm_per_V": {"r²SCAN+rVV10": -3.17, "r²SCAN": -3.56, "PBEsol": -3.33, "LDA": -2.95}, "C11_C22_C33_GPa": {"r²SCAN+rVV10": [435, 390, 378], "r²SCAN": [418, 391, 387], "PBEsol": [412, 372, 363], "LDA": [445, 387, 366]}, "C23_C13_C12_GPa": {"r²SCAN+rVV10": [129, 134, 172], "r²SCAN": [130, 128, 162], "PBEsol": [125, 131, 166], "LDA": [130, 145, 184]}, "C44_C55_C66_GPa": {"r²SCAN+rVV10": [98, 102, 136], "r²SCAN": [96, 95, 132], "PBEsol": [91, 94, 128], "LDA": [96, 103, 137]}, "gap_eV": {"r²SCAN+rVV10": 4.44, "r²SCAN": 4.48, "PBEsol": 3.87, "LDA": 3.84, "HSE06": 5.53}, "lattice_constants_A": {"r²SCAN+rVV10": [5.207, 4.982, 5.031], "r²SCAN": [5.222, 4.997, 5.05], "PBEsol": [5.203, 4.984, 5.032], "LDA": [5.158, 4.942, 4.983]}, "what_explains_them_in_r²SCAN+rVV10": {"angles_deg": [88.6, 88.7, 88.6], "volume_per_cation_site_A3": 32.6, "density_g_per_cm3": 10.631, "by_element": {"Ba": {"coordination": 6.9, "bond_A": 2.572, "bader_charge_e": 1.52, "mean_born_charge_e": 2.88, "shift_against_O_pm_per_MV_per_cm": 0.35, "shift_against_O_pm_per_percent_of_strain": -1.22}, "Hf": {"coordination": 6.7, "bond_A": 2.115, "bader_charge_e": 2.72, "mean_born_charge_e": 5.19, "shift_against_O_pm_per_MV_per_cm": 0.71, "shift_against_O_pm_per_percent_of_strain": -1.29}, "O": {"coordination": 3.3, "bond_A": 2.115, "bader_charge_e": -1.36, "mean_born_charge_e": -2.6}}, "mean_stress_in_the_plane_GPa": -8.7, "anions'_mean_polar_shift_A": 0.305, "vacancies'_and_guest_anions'_sites": [{"what": "anion vacancy", "bonded_sites": ["Ba", "Hf", "Hf"], "nearest_dopant_A": 2.0}], "effective_polar_frequency_per_cm": 318, "ions'_part_of_the_permittivity_33": {"linear": 17.2, "between fields of ±1 MV/cm": 17.2}, "with_the_ions_clamped": {"e33_C_per_m2": 0.57, "C33_GPa": 460}, "ions'_part_of_e33_C_per_m2": {"linear": -2.5, "between strains of ±0.5%": -2.5}}}, "tetragonal (P4₂/nmc)": {"orientation": "It has its fourfold axis at about 55° to the film's normal.", "mean_static_permittivity": {"r²SCAN+rVV10": 26.3, "r²SCAN": 27.6, "PBEsol": 28.2, "LDA": 26.6}, "static_permittivity_normal_to_the_film": {"r²SCAN+rVV10": 27.8, "r²SCAN": 28.8, "PBEsol": 29.4, "LDA": 27.9}, "static_permittivity's_principal_values": {"r²SCAN+rVV10": [19.9, 27.7, 31.1], "r²SCAN": [20.4, 28.7, 33.7], "PBEsol": [21.3, 29.4, 34.0], "LDA": [20.5, 27.8, 31.6]}, "mean_optical_permittivity": {"r²SCAN+rVV10": 4.72, "r²SCAN": 4.69, "PBEsol": 5.12, "LDA": 5.16}, "gap_eV": {"r²SCAN+rVV10": 4.65, "r²SCAN": 4.68, "PBEsol": 4.1, "LDA": 4.05, "HSE06": 5.83}, "lattice_constants_A": {"r²SCAN+rVV10": [5.091, 5.123, 5.076], "r²SCAN": [5.106, 5.145, 5.091], "PBEsol": [5.089, 5.121, 5.076], "LDA": [5.042, 5.066, 5.03]}, "share_of_Hf_and_Zr_with_eight_bonds_of_those_that_vacancies_allow": {"r²SCAN+rVV10": 0.41, "r²SCAN": 0.33, "PBEsol": 0.41, "LDA": 0.41}, "what_explains_them_in_r²SCAN+rVV10": {"angles_deg": [86.6, 89.5, 88.4], "volume_per_cation_site_A3": 33.02, "density_g_per_cm3": 10.494, "by_element": {"Ba": {"coordination": 8.1, "bond_A": 2.6, "bader_charge_e": 1.54, "mean_born_charge_e": 2.83, "shift_against_O_pm_per_MV_per_cm": 0.6}, "Hf": {"coordination": 6.7, "bond_A": 2.126, "bader_charge_e": 2.73, "mean_born_charge_e": 5.21, "shift_against_O_pm_per_MV_per_cm": 0.91}, "O": {"coordination": 3.4, "bond_A": 2.13, "bader_charge_e": -1.37, "mean_born_charge_e": -2.61}}, "mean_stress_in_the_plane_GPa": -4.7, "anions'_mean_tetragonal_shift_along_a_b_c_A": [0.01, 0.23, 0.07], "vacancies'_and_guest_anions'_sites": [{"what": "anion vacancy", "bonded_sites": ["Ba", "Hf", "Hf", "Hf"], "nearest_dopant_A": 2.0}], "effective_polar_frequency_per_cm": 267, "ions'_part_of_the_permittivity_33": {"linear": 23.0, "between fields of ±1 MV/cm": 23.0}}}, "monoclinic (P2₁/c)": {"orientation": "It has its long axis (when stress-free) at about 55° to the film's normal, its twofold axis at about 55° to the film's normal and the normal within its acute angle.", "mean_static_permittivity": {"r²SCAN+rVV10": 23.8, "r²SCAN": 23.8, "PBEsol": 25.6, "LDA": 25.0}, "static_permittivity_normal_to_the_film": {"r²SCAN+rVV10": 26.7, "r²SCAN": 27.6, "PBEsol": 30.9, "LDA": 28.9}, "static_permittivity's_principal_values": {"r²SCAN+rVV10": [18.4, 21.6, 31.2], "r²SCAN": [18.0, 24.2, 29.2], "PBEsol": [20.1, 23.3, 33.3], "LDA": [19.7, 22.1, 33.0]}, "mean_optical_permittivity": {"r²SCAN+rVV10": 4.56, "r²SCAN": 4.53, "PBEsol": 4.93, "LDA": 4.97}, "gap_eV": {"r²SCAN+rVV10": 4.68, "r²SCAN": 4.76, "PBEsol": 4.14, "LDA": 4.06, "HSE06": 5.81}, "lattice_constants_A": {"r²SCAN+rVV10": [5.05, 5.136, 5.348], "r²SCAN": [5.063, 5.15, 5.373], "PBEsol": [5.053, 5.137, 5.348], "LDA": [5.01, 5.094, 5.286]}, "what_explains_them_in_r²SCAN+rVV10": {"angles_deg": [83.6, 86.9, 88.7], "volume_per_cation_site_A3": 34.41, "density_g_per_cm3": 10.071, "by_element": {"Ba": {"coordination": 6.3, "bond_A": 2.56, "bader_charge_e": 1.54, "mean_born_charge_e": 2.88, "shift_against_O_pm_per_MV_per_cm": 0.82}, "Hf": {"coordination": 6.3, "bond_A": 2.107, "bader_charge_e": 2.72, "mean_born_charge_e": 5.15, "shift_against_O_pm_per_MV_per_cm": 0.62}, "O": {"coordination": 3.2, "bond_A": 2.111, "bader_charge_e": -1.36, "mean_born_charge_e": -2.58}}, "mean_stress_in_the_plane_GPa": -3.1, "vacancies'_and_guest_anions'_sites": [{"what": "anion vacancy", "bonded_sites": ["Ba", "Hf", "Hf"], "nearest_dopant_A": 2.1}], "effective_polar_frequency_per_cm": 279, "ions'_part_of_the_permittivity_33": {"linear": 14.6, "between fields of ±1 MV/cm": 14.5}}}}, "changes": {"from": "HfO2 with Ba on 3.12% of the cation sites and compensating vacancies on 1.56% of the O sites, as a (111) film at 0% biaxial strain", "the polar phase's static permittivity normal to the film": {"r²SCAN+rVV10": 0.4, "r²SCAN": 0.4, "PBEsol": 0.4, "LDA": 0.4, "methods_agree_on_the_sign": "yes"}, "the polar phase's e33, in C/m²": {"r²SCAN+rVV10": -0.48, "r²SCAN": -0.35, "PBEsol": -0.47, "LDA": -0.61, "methods_agree_on_the_sign": "yes"}, "the polar phase's d33 with its plane clamped, in pm/V": {"r²SCAN+rVV10": -0.9, "r²SCAN": -0.93, "PBEsol": -1.04, "LDA": -1.03, "methods_agree_on_the_sign": "yes"}, "the tetragonal phase's static permittivity normal to the film, with its fourfold axis at about 55° to the film's normal": {"r²SCAN+rVV10": -0.6, "r²SCAN": -1.3, "PBEsol": -1.4, "LDA": -0.3, "methods_agree_on_the_sign": "too close to tell", "note": "In at least one method the other case's tetragonal cell is far from its pure phase."}, "the monoclinic phase's static permittivity normal to the film, with its long axis (when stress-free) at about 55° to the film's normal, its twofold axis at about 55° to the film's normal and the normal within its acute angle": {"r²SCAN+rVV10": 6.8, "r²SCAN": 7.3, "PBEsol": 10.2, "LDA": 9.2, "methods_agree_on_the_sign": "yes", "note": "In at least one method the other case's monoclinic cell is far from its pure phase."}}, "r²SCAN+rVV10_structure_of_the_polar_phase": {"cell_A": [[10.412, 0.125, 0.122], [0.117, 9.963, 0.122], [0.117, 0.125, 10.061]], "fractional_positions": {"Ba": "0.0079 0.0390 0.0096", "Hf": "0.9800 0.9905 0.5024; 0.0131 0.7597 0.7563; 0.0135 0.7566 0.2506; 0.9845 0.4824 0.9981; 0.9820 0.4965 0.5014; 0.0154 0.2576 0.7378; 0.0121 0.2647 0.2730; 0.7663 0.9853 0.7464; 0.7634 0.9851 0.2486; 0.7377 0.7614 0.0024; 0.7322 0.7592 0.5009; 0.7663 0.4867 0.7505; 0.7639 0.4889 0.2470; 0.7263 0.2558 0.9989; 0.7269 0.2561 0.4975; 0.4813 0.9881 0.9996; 0.4808 0.9883 0.5002; 0.5178 0.7573 0.7523; 0.5161 0.7575 0.2517; 0.4888 0.4957 0.9978; 0.4835 0.4925 0.4976; 0.5181 0.2559 0.7475; 0.5142 0.2557 0.2495; 0.2637 0.9834 0.7521; 0.2641 0.9831 0.2538; 0.2323 0.7546 0.9988; 0.2285 0.7586 0.5020; 0.2655 0.4908 0.7450; 0.2645 0.4906 0.2465; 0.2536 0.2647 0.9887; 0.2361 0.2578 0.4954", "O": "0.8659 0.8505 0.8724; 0.8780 0.8461 0.6240; 0.8700 0.8529 0.3791; 0.8708 0.8362 0.1329; 0.9341 0.5791 0.8163; 0.8123 0.5866 0.5686; 0.9316 0.5825 0.3160; 0.8133 0.5769 0.0621; 0.8728 0.3388 0.8757; 0.8785 0.3529 0.6225; 0.8644 0.3546 0.3791; 0.8871 0.3377 0.1262; 0.9358 0.0809 0.7635; 0.8039 0.0787 0.5486; 0.9373 0.0830 0.2998; 0.7879 0.0851 0.0701; 0.6167 0.8944 0.8767; 0.6284 0.8944 0.6254; 0.6160 0.8924 0.3752; 0.6266 0.8947 0.1266; 0.6840 0.6583 0.8170; 0.5619 0.6607 0.5655; 0.6837 0.6575 0.3187; 0.5656 0.6602 0.0686; 0.6186 0.3945 0.8716; 0.6303 0.3946 0.6234; 0.6150 0.3934 0.3720; 0.6319 0.3925 0.1243; 0.6838 0.1588 0.8143; 0.5587 0.1591 0.5659; 0.6809 0.1602 0.3160; 0.5474 0.1648 0.0606; 0.3717 0.8506 0.8778; 0.3784 0.8505 0.6273; 0.3683 0.8489 0.3786; 0.3834 0.8524 0.1260; 0.4325 0.5877 0.8149; 0.3142 0.5867 0.5653; 0.4308 0.5839 0.3114; 0.3143 0.5814 0.0643; 0.3759 0.3573 0.8685; 0.3819 0.3504 0.6204; 0.3669 0.3525 0.3702; 0.3837 0.3541 0.1205; 0.4260 0.0899 0.8189; 0.3095 0.0851 0.5679; 0.4311 0.0840 0.3156; 0.2915 0.0821 0.0650; 0.1268 0.8830 0.8708; 0.1266 0.8970 0.6258; 0.1158 0.8949 0.3778; 0.1425 0.8730 0.1367; 0.1812 0.6539 0.8187; 0.0625 0.6601 0.5715; 0.1828 0.6566 0.3251; 0.0679 0.6426 0.0745; 0.1239 0.3909 0.8737; 0.1332 0.3930 0.6224; 0.1188 0.4006 0.3744; 0.1290 0.3584 0.1216; 0.1758 0.1551 0.8256; 0.0581 0.1717 0.5427; 0.1836 0.1598 0.3115"}}, "notes_on_the_results": {"doubts": ["In every method the tetragonal cell has distorted with the cell's own period, and only 33 to 41% of the Hf and Zr that could have eight bonds keep them. That can halve its permittivity.", "In every method the monoclinic cell lies 35 to 44% of the way from the pure phase to the tetragonal phase, so its permittivity can be far from an undistorted one's."]}, "run_times": ["one phase's search with PET-MAD, and its r²SCAN+rVV10 relaxations in our DFT code, 3 runs (95 atoms): 402 to 1,576 s each on 4 vCPUs (AMD EPYC).", "one phase's search with PET-MAD, and its r²SCAN+rVV10 relaxations in our DFT code, 3 runs (95 atoms): 606 to 2,092 s each on 8 vCPUs (AMD EPYC).", "one phase's r²SCAN+rVV10 relaxations in our DFT code as a clamped film, with starts and steps from PET-MAD, 3 runs (95 atoms): 106 to 779 s each on 8 vCPUs (AMD EPYC, Intel Xeon).", "r²SCAN+rVV10 relaxations and responses to fields and strains, for 3 phases, in our DFT code (95 atoms): 8,031 s on 16 vCPUs (Intel Xeon Platinum 8488C).", "the phases relaxed again in r²SCAN, in our DFT code, with steps from PET-MAD (95 atoms): 702 s on 8 vCPUs (Intel Xeon).", "r²SCAN relaxations and responses to fields and strains, for 3 phases, in our DFT code (95 atoms): 2,866 s on 16 vCPUs (Intel Xeon 6975P-C).", "the phases relaxed again in PBEsol, in our DFT code, with steps from PET-MAD (95 atoms): 546 s on 8 vCPUs (Intel Xeon).", "PBEsol relaxations and responses to fields and strains, for 3 phases, in our DFT code (95 atoms): 2,509 s on 16 vCPUs (Intel Xeon).", "the phases relaxed again in LDA, in our DFT code, with steps from PET-MAD (95 atoms): 214 s on 8 vCPUs (AMD EPYC).", "LDA relaxations and responses to fields and strains, for 3 phases, in our DFT code (95 atoms): 990 s on 16 vCPUs (AMD EPYC).", "HSE06 single points in our DFT code, with a search for lower electronic states (95 atoms): 31 s on one H100."]}